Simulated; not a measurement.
{"formula": "La3Co", "space_group": "Cmcm", "property": "a calculation that gave no result", "of": {"calculation": "the spins' linear response", "settings": {"transition": "Curie", "functional": "r2SCAN"}}, "method": {"name": "the spins' linear response, for the crystal as relaxed in r²SCAN", "program": "dft"}, "notes": ["The remaining notes are on the crystal's structure and ground state.", "r²SCAN puts the magnetic metals Cr, Fe and Co too low in energy beside many of their compounds, so one that has been made can seem unstable, most of all where that element is among its competing phases."], "caution": "The crystal's structure or ground state is in some doubt; see the notes after the results.", "structure": {"cell": {"a": 3.777, "b": 12.679, "c": 10.232}, "sites": [["La", "4c", 0, 0.1024, 0.25], ["La", "8f", 0, 0.3538, 0.0765], ["Co", "4c", 0, 0.7522, 0.25]], "relaxed_in": "r²SCAN", "starting_structure": "a calculated one from the Alexandria database"}, "ground_state": {"method": "r²SCAN", "program": "dft", "energy_above_hull_meV_per_atom": 78, "magnetic_order": "ferromagnetic", "kind_of_order_is_decided_in_this_method": false}, "notes_on_the_results": {"notes": ["The calculation in r²SCAN gave no ordering temperature. The response couldn't be completed, as happens where a moment dies on the finer mesh or the state is unstable, so there are no values.", "The remaining notes are on the crystal's structure and ground state.", "Another structure of this formula, one from the Materials Project in space group Pnma, lies 49 meV per atom below the crystal.", "The magnetic order is undecided, since the lowest states are too close to rank with confidence. DFT often gives a metal weak moments that the real one lacks, so this one's may not be real."]}, "run_times": {"this_calculation": ["r²SCAN single point (8 atoms, 80 k-points, spin-polarised, light settings): 30 s on 4 vCPUs (AMD EPYC).", "r²SCAN single point with exchange couplings, stopped by an error (8 atoms, 540 k-points, spin-polarised): 3.2 min on 16 vCPUs (Intel Xeon).", "Together these used 53 vCPU-minutes."]}}